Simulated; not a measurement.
{"material": "amorphous SiO₂/largely crystalline HfO₂ with an oxide layer of 75% Mo and 25% Pa", "family": "dipole layers between amorphous silica and largely crystalline hafnia", "design": {"dopant": "Pa", "codopant": "Mo", "share": 75}, "added_cations_1e14_per_cm2": {"Mo": 5.44, "Pa": 1.81}, "method": "Learned potentials made this structure. NEP89 quenched the two films, and PET-MAD relaxed them, and then, with every mass set to 25 u, melted the middle of the stack at 5000 K, held it at 3200 K for 4.5 ps, cooled it to 1400 K in 9 ps and then to 100 K, and relaxed it. r²SCAN at 500 eV (PAW, Γ point, dipole correction) then relaxed it for up to 12 steps, towards 0.12 eV/Å. Atoms tagged 0 stayed where the potentials put them, and those tagged 2 moved as one body. The undoped stacks' and crystalline oxides' values were calculated beforehand in the DFT code, with the same PAW files. A threshold shift is the vacuum step of a blank, which is the same stack with a layer of HfO₂, less this stack's.", "check_against_measurements": "This method missed its check: for six elements, differences between mean shifts were 0.32 V off, where 0.25 was allowed and predicting no change gives 0.44. That supports a large change's direction, and not its size. The other quantities are unchecked. No measured shift was compared for Mo. No measured shift was compared for Pa.", "limits": "There is no silicon channel, gate metal or fixed charge, and the layer was put at the interface by hand. The potentials have no explicit long-range electrostatics. PET-MAD's energies favour large dipoles more than r²SCAN's do, so it probably exaggerates differences between layers. The slab's free faces can set its gap. The melt's height is fixed by an assumed volume for each oxide, which the added thickness mostly repeats.", "note": "This is one small glass. Its step scatters from glass to glass by 0.6 to 1.2 V, depending on the layer, so only the mean of many is a prediction. A state's shares are as the DFT code divides it among the atoms, and another division would give other shares.", "zero_of_the_shifts": "The blank only adds HfO₂ to HfO₂, which should shift nothing, yet its vacuum step lies 0.26 ± 0.05 V from that of the stack with no layer, for an unknown cause. So the zero of these shifts is unsure by about that much, and those from the blank were mostly more negative than the measured ones. This layer's mean shift is negative from the blank and positive from the stack with no layer, so the calculation doesn't show which way it moves a threshold.", "threshold_shift_of_all_cells_V": {"mean": -0.238, "standard_error": 0.08, "cells": 124, "mean_from_the_stack_with_no_layer": 0.026}, "r2SCAN": {"vacuum_step_hafnia_less_silica_eV": -1.031, "slab_gap_eV": 2.261, "highest_filled_state_shares": {"O": 0.95, "Si": 0.0, "Hf": 0.04, "Mo": 0.01, "Pa": 0.0}, "lowest_empty_state_shares": {"O": 0.35, "Si": 0.0, "Hf": 0.05, "Mo": 0.59, "Pa": 0.01}, "threshold_shift_V": -0.513, "largest_force_left_eV_per_angstrom": 0.119, "dopants": {"Mo": {"effective_coordination_number": 4.56, "oxygen_bond_angstrom": 1.823, "share_of_its_oxygens_on_Si": 0.17, "share_of_its_oxygens_on_Hf": 0.45}, "Pa": {"effective_coordination_number": 5.26, "oxygen_bond_angstrom": 2.155, "share_of_its_oxygens_on_Si": 0.17, "share_of_its_oxygens_on_Hf": 0.17}}, "Si_O_Si_bridges": 44, "oxygens_on_one_Si": 8, "O_O_bonds": 0}, "structure_from_the_learned_potentials": {"cell_angstrom": [10.5, 10.5, 31.0], "elements": "O Si Si Si O O O Si O O O O O O O Si O O Si Si O O Si O O Si O O Si O Si O Si O Si O O O Si O O O O O Si Si O O O Si O O O O Si O O Si O O O O O Si O Si O Si Si Si O O O O O Hf O Hf O O Hf Hf Hf Hf Hf O O O Hf O O O O Hf O Hf O O O O O O O O O O O O O Hf O Hf Hf O Hf Hf O O O O Hf Hf O O O Hf O O Hf O Hf Hf Hf O O O Hf O O O O Hf O O Mo Pa O O Mo O O Mo O Pa O Mo Mo O O O O O O O O O O Mo O O O O O O O", "tags": "1110101001101010110001001000111010000111111011110110101010000101001110101111211111112121212222212212122212221221222111112111222111222211221221211111111111111111111111111111111", "positions_angstrom": [[8.925, 9.046, 13.372], [6.344, 9.671, 10.61], [1.814, 7.005, 12.06], [6.634, 8.382, 7.705], [4.408, 9.387, 13.601], [3.826, 2.789, 9.02], [7.541, 10.284, 11.506], [9.465, 2.589, 8.472], [0.504, 2.255, 8.008], [9.007, 6.379, 13.469], [1.354, 7.268, 10.522], [0.215, 10.23, 7.966], [5.609, 8.466, 11.391], [9.564, 5.928, 6.285], [5.259, 0.409, 10.543], [0.152, 10.073, 6.33], [0.584, 2.996, 11.851], [6.148, 2.889, 10.88], [8.408, 1.641, 6.036], [4.251, 2.934, 7.48], [5.741, 6.997, 7.706], [2.806, 7.835, 14.93], [5.97, 5.375, 7.627], [7.142, 5.053, 6.564], [6.656, 5.298, 11.811], [5.689, 0.572, 6.298], [8.088, 7.968, 7.161], [10.138, 7.206, 8.595], [10.468, 1.701, 11.098], [1.637, 5.396, 12.356], [5.977, 4.487, 10.585], [8.391, 1.663, 7.67], [3.372, 3.608, 10.308], [6.766, 9.087, 9.147], [2.854, 0.858, 6.343], [1.548, 0.157, 5.671], [4.211, 0.313, 5.628], [1.124, 0.943, 10.202], [10.316, 6.874, 10.143], [7.951, 0.881, 14.014], [4.38, 4.834, 10.626], [9.872, 0.7, 12.182], [1.911, 4.174, 10.052], [4.683, 4.481, 7.18], [9.597, 7.697, 12.802], [4.713, 8.091, 12.67], [5.515, 6.981, 13.523], [9.344, 2.256, 10.049], [3.076, 2.492, 6.418], [3.47, 9.316, 14.932], [10.15, 5.289, 10.568], [6.43, 4.784, 9.063], [9.348, 7.69, 11.163], [9.149, 4.119, 8.076], [6.158, 5.529, 13.354], [2.651, 0.53, 7.954], [3.322, 7.471, 12.173], [9.586, 7.378, 7.062], [9.504, 0.503, 5.637], [8.792, 3.213, 5.637], [6.974, 1.133, 5.447], [3.606, 2.449, 11.445], [6.045, 9.573, 6.792], [5.094, 1.762, 11.386], [5.433, 1.809, 7.334], [8.686, 4.574, 6.582], [9.975, 9.613, 17.809], [8.533, 0.005, 12.788], [0.864, 4.468, 11.262], [1.196, 0.878, 8.587], [9.087, 3.595, 13.259], [10.424, 8.464, 6.165], [8.337, 2.565, 21.847], [8.398, 0.049, 21.737], [4.491, 9.435, 16.25], [8.346, 6.711, 20.206], [10.12, 1.29, 23.738], [3.007, 3.916, 21.303], [1.406, 7.989, 21.9], [6.738, 2.709, 19.941], [1.595, 1.469, 16.204], [10.138, 4.143, 21.404], [10.21, 9.359, 21.422], [5.054, 1.462, 20.153], [6.62, 5.069, 25.126], [1.225, 2.705, 21.867], [4.872, 9.021, 25.491], [3.168, 1.992, 20.349], [4.872, 7.653, 24.02], [1.519, 10.447, 21.124], [3.116, 3.819, 23.541], [6.62, 6.537, 23.732], [10.124, 3.818, 23.544], [10.12, 5.068, 25.129], [3.118, 1.289, 23.735], [6.661, 9.347, 21.464], [4.868, 3.772, 25.491], [1.373, 9.018, 25.492], [4.856, 7.909, 21.898], [10.119, 6.537, 23.736], [7.699, 9.638, 16.32], [1.372, 3.771, 25.503], [1.37, 0.96, 25.553], [8.37, 0.964, 25.552], [10.257, 1.238, 15.704], [8.367, 6.216, 25.55], [6.627, 3.816, 23.543], [4.871, 0.962, 25.545], [8.336, 5.162, 21.72], [4.871, 2.403, 24.02], [6.628, 9.066, 23.537], [1.166, 1.637, 19.87], [1.37, 7.652, 24.018], [1.369, 6.214, 25.55], [8.371, 7.655, 24.018], [1.277, 6.66, 20.094], [4.998, 2.663, 21.857], [4.875, 7.439, 18.152], [1.695, 3.659, 19.446], [10.032, 5.556, 19.962], [10.12, 10.315, 25.124], [3.13, 9.284, 21.478], [3.106, 8.021, 19.913], [2.419, 10.492, 15.124], [3.122, 6.538, 23.736], [6.623, 10.318, 25.122], [10.122, 9.067, 23.536], [8.403, 7.979, 21.875], [6.573, 4.133, 21.417], [10.195, 8.018, 20.002], [1.37, 2.405, 24.027], [8.372, 2.407, 24.025], [3.12, 10.314, 25.122], [8.376, 3.772, 25.502], [4.864, 10.45, 21.513], [3.28, 5.439, 19.598], [3.119, 5.067, 25.127], [6.624, 1.289, 23.733], [1.653, 1.0, 18.064], [4.872, 6.214, 25.553], [8.374, 9.021, 25.494], [4.953, 6.686, 20.209], [3.12, 9.066, 23.535], [1.698, 3.44, 16.837], [2.851, 4.239, 17.99], [1.468, 6.656, 16.098], [2.255, 8.546, 17.451], [4.193, 3.163, 18.137], [9.024, 4.689, 14.524], [6.611, 8.023, 20.046], [4.761, 5.142, 21.577], [8.952, 8.539, 17.017], [8.274, 1.501, 18.129], [8.213, 1.381, 16.121], [5.332, 1.541, 13.021], [3.912, 8.884, 17.914], [4.817, 2.72, 14.329], [4.25, 10.318, 18.931], [0.242, 5.126, 15.05], [1.133, 6.199, 18.043], [9.884, 0.379, 19.95], [8.35, 7.285, 18.132], [1.45, 5.268, 21.595], [7.124, 5.157, 14.557], [4.924, 4.383, 13.597], [9.78, 2.756, 19.894], [5.873, 2.43, 15.645], [8.362, 1.424, 20.302], [0.738, 7.746, 13.034], [6.626, 5.537, 19.883], [3.209, 2.478, 14.885], [6.867, 0.286, 19.905], [8.633, 3.583, 15.93], [3.31, 5.518, 16.758], [10.049, 7.744, 15.801]]}, "structure_after_r2SCAN": {"cell_angstrom": [10.5, 10.5, 31.0], "elements": "O Si Si Si O O O Si O O O O O O O Si O O Si Si O O Si O O Si O O Si O Si O Si O Si O O O Si O O O O O Si Si O O O Si O O O O Si O O Si O O O O O Si O Si O Si Si Si O O O O O Hf O Hf O O Hf Hf Hf Hf Hf O O O Hf O O O O Hf O Hf O O O O O O O O O O O O O Hf O Hf Hf O Hf Hf O O O O Hf Hf O O O Hf O O Hf O Hf Hf Hf O O O Hf O O O O Hf O O Mo Pa O O Mo O O Mo O Pa O Mo Mo O O O O O O O O O O Mo O O O O O O O", "tags": "1110101001101010110001001000111010000111111011110110101010000101001110101111211111112121212222212212122212221221222111112111222111222211221221211111111111111111111111111111111", "positions_angstrom": [[8.952, 9.019, 13.364], [6.358, 9.647, 10.618], [1.832, 6.99, 12.018], [6.634, 8.382, 7.705], [4.376, 9.308, 13.586], [3.826, 2.789, 9.02], [7.55, 10.266, 11.514], [9.465, 2.589, 8.472], [0.504, 2.255, 8.008], [9.076, 6.356, 13.452], [1.361, 7.222, 10.481], [0.215, 10.23, 7.966], [5.656, 8.427, 11.401], [9.564, 5.928, 6.285], [5.26, 0.369, 10.539], [0.152, 10.073, 6.33], [0.603, 2.976, 11.86], [6.158, 2.855, 10.857], [8.408, 1.641, 6.036], [4.251, 2.934, 7.48], [5.741, 6.997, 7.706], [2.814, 7.667, 14.876], [5.97, 5.375, 7.627], [7.142, 5.053, 6.564], [6.667, 5.244, 11.828], [5.689, 0.572, 6.298], [8.088, 7.968, 7.161], [10.138, 7.206, 8.595], [10.473, 1.692, 11.098], [1.643, 5.387, 12.343], [5.985, 4.459, 10.586], [8.391, 1.663, 7.67], [3.377, 3.582, 10.321], [6.766, 9.087, 9.147], [2.854, 0.858, 6.343], [1.548, 0.157, 5.671], [4.211, 0.313, 5.628], [1.127, 0.937, 10.2], [10.318, 6.844, 10.132], [7.976, 0.851, 14.026], [4.389, 4.801, 10.648], [9.877, 0.677, 12.167], [1.919, 4.147, 10.061], [4.683, 4.481, 7.18], [9.631, 7.683, 12.778], [4.72, 8.035, 12.644], [5.48, 6.907, 13.513], [9.354, 2.26, 10.05], [3.076, 2.492, 6.418], [3.456, 9.164, 14.925], [10.152, 5.26, 10.559], [6.43, 4.784, 9.063], [9.355, 7.669, 11.146], [9.149, 4.119, 8.076], [6.157, 5.468, 13.369], [2.651, 0.53, 7.954], [3.349, 7.432, 12.08], [9.586, 7.378, 7.062], [9.504, 0.503, 5.637], [8.792, 3.213, 5.637], [6.974, 1.133, 5.447], [3.623, 2.413, 11.447], [6.045, 9.573, 6.792], [5.11, 1.728, 11.374], [5.433, 1.809, 7.334], [8.686, 4.574, 6.582], [10.084, 9.414, 17.809], [8.549, -0.02, 12.792], [0.868, 4.448, 11.261], [1.196, 0.878, 8.587], [9.039, 3.607, 13.151], [10.424, 8.464, 6.165], [8.31, 2.445, 21.803], [8.364, -0.076, 21.684], [4.491, 9.252, 16.219], [8.34, 6.586, 20.175], [10.099, 1.168, 23.703], [3.015, 3.769, 21.305], [1.399, 7.846, 21.857], [6.72, 2.596, 19.899], [1.625, 1.337, 16.212], [10.125, 4.013, 21.366], [10.186, 9.222, 21.385], [5.021, 1.362, 20.062], [6.599, 4.947, 25.092], [1.205, 2.588, 21.847], [4.85, 8.899, 25.456], [3.132, 1.837, 20.392], [4.85, 7.531, 23.986], [1.496, 10.315, 21.125], [3.094, 3.696, 23.506], [6.599, 6.415, 23.697], [10.102, 3.696, 23.509], [10.098, 4.945, 25.095], [3.097, 1.167, 23.701], [6.617, 9.235, 21.424], [4.846, 3.65, 25.456], [1.351, 8.896, 25.458], [4.827, 7.79, 21.862], [10.098, 6.415, 23.702], [7.841, 9.567, 16.273], [1.351, 3.649, 25.468], [1.348, 0.838, 25.518], [8.349, 0.842, 25.517], [10.268, 1.156, 15.749], [8.345, 6.094, 25.515], [6.606, 3.694, 23.509], [4.85, 0.84, 25.51], [8.33, 5.051, 21.675], [4.849, 2.281, 23.985], [6.606, 8.944, 23.503], [1.145, 1.493, 19.872], [1.348, 7.53, 23.983], [1.348, 6.092, 25.516], [8.349, 7.532, 23.984], [1.272, 6.514, 20.064], [4.984, 2.547, 21.813], [4.892, 7.305, 18.137], [1.717, 3.516, 19.42], [10.033, 5.425, 19.918], [10.099, 10.192, 25.089], [3.111, 9.162, 21.451], [3.1, 7.928, 19.847], [2.394, 10.327, 15.142], [3.1, 6.416, 23.701], [6.601, 10.196, 25.088], [10.101, 8.945, 23.502], [8.394, 7.859, 21.839], [6.567, 4.002, 21.378], [10.194, 7.88, 19.971], [1.348, 2.283, 23.992], [8.351, 2.285, 23.99], [3.098, 10.192, 25.088], [8.354, 3.65, 25.467], [4.813, 10.328, 21.437], [3.288, 5.317, 19.581], [3.098, 4.945, 25.093], [6.602, 1.167, 23.698], [1.666, 0.861, 18.062], [4.85, 6.092, 25.518], [8.352, 8.899, 25.459], [4.953, 6.555, 20.183], [3.098, 8.944, 23.501], [1.765, 3.303, 16.82], [2.888, 4.084, 18.015], [1.549, 6.456, 16.085], [2.267, 8.322, 17.37], [4.221, 2.984, 18.246], [9.041, 4.646, 14.462], [6.605, 7.898, 20.025], [4.757, 5.026, 21.56], [9.032, 8.404, 16.984], [8.273, 1.366, 18.164], [8.239, 1.32, 16.14], [5.385, 1.478, 12.997], [3.9, 8.725, 17.9], [4.879, 2.607, 14.344], [4.252, 10.212, 18.837], [0.27, 4.996, 14.978], [1.205, 5.99, 18.01], [9.884, 0.244, 19.932], [8.356, 7.186, 18.09], [1.452, 5.134, 21.55], [7.163, 5.18, 14.564], [4.97, 4.288, 13.64], [9.796, 2.627, 19.879], [5.953, 2.298, 15.648], [8.34, 1.286, 20.261], [0.771, 7.77, 12.97], [6.616, 5.411, 19.851], [3.28, 2.312, 14.904], [6.815, 0.168, 19.881], [8.649, 3.482, 15.829], [3.38, 5.343, 16.754], [10.153, 7.553, 15.823]]}, "run_times": ["melt and quench of 2 cells with the learned potential PET-MAD, 64 runs (175 atoms): 2,319 to 5,600 s each on 4 vCPUs (AMD EPYC, Intel Xeon).", "r²SCAN relaxation, 127 runs (175 atoms): 278 to 2,631 s each on 16 vCPUs (AMD EPYC, Intel Xeon).", "HSE06 single point, 4 runs (175 atoms): 526 to 1,227 s each on 16 vCPUs (AMD EPYC, Intel Xeon)."]}